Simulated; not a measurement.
{"formula": "CsThBS4", "space_group": "P2_1/m", "property": "orbital make-up of the electronic states", "method": {"name": "r²SCAN+rVV10, with Löwdin's projections of the states", "program": "our DFT code", "known_error": "In our tests on 61 crystals, our DFT code and VASP agreed within 0.05 eV on a centre and 1 point on a share nine times in ten, but another choice of orbitals often changes a share by 10 to 60% of itself, and typically moves a centre by 0.1 eV, or by 0.3 for an early metal's d and 0.7 for a metal's p."}, "notes": ["Our DFT code projects the states on free atoms' orbitals, made orthogonal by Löwdin's method, and our own script averages over energy, so counts and shares are approximate.", "A shell's centre is the mean energy of the middle 80% of its filled states, over all its element's atoms, and its marks are the means around their 10% and 90% points. Its count includes its share of the bonds, so a formally empty shell has one too.", "Energies are from the valence-band top, and states are counted down to −12 eV, or −17 for Cs 5p, Th 6d, B 2p and S 3p. A shell may have gaps between its marks, so its centre is a mean and needn't be a level. Weight in a distant band can pull a mark far out, and the centre too.", "The shares of the highest filled and the lowest empty state are means over any states that are degenerate with them. Those within 0.3 eV can differ, since a flatter band nearby can outweigh that state.", "In reality the 5f states of Th are much changed by spin–orbit coupling and by correlation, which are left out, so their figures are only a rough guide.", "The rest of the states lies in shells that aren't named, such as most elements' outer s, or in no orbital, as between the atoms. Most metals' empty p shells aren't projected on, so their neighbours' counts and shares take in part of that weight.", "The empty d shell of Cs isn't projected on, so the other atoms' shares take in part of that weight.", "The d shell of Th is wide enough to take in part of the neighbours' states, so its weight in the filled states can be too high.", "The f shell of Th is empty in the free atom, so its count is mixed in from other states, and its weight in the filled states depends much on the projection.", "r²SCAN puts the empty f levels of Th too low, so their share of the lowest empty states can be too high.", "These states are calculated without spin–orbit coupling, which would split Cs 5p, Th 5f and Th 6d.", "The remaining notes are on the crystal's structure and ground state.", "The gap in r²SCAN+rVV10 is typically 20 to 30% too narrow, by our tests."], "structure": {"cell": {"a": 5.996, "b": 6.489, "c": 9.158, "beta": 105.02}, "sites": [["Cs", "2e", 0.2394, 0.25, 0.4308], ["Th", "2e", 0.6889, 0.25, 0.9543], ["B", "2e", 0.1465, 0.25, 0.824], ["S", "2e", 0.171, 0.25, 0.0433], ["S", "2e", 0.8399, 0.25, 0.6966], ["S", "4f", 0.3149, 0.0065, 0.7884]], "relaxed_in": "r²SCAN+rVV10", "starting_structure": "a calculated one from the Alexandria database"}, "values": {"filled_shells": {"Cs 5p": {"electrons_per_atom": 6.0, "centre_eV": -7.57, "lower_mark_eV": -7.7, "upper_mark_eV": -7.0}, "Th 6d": {"electrons_per_atom": 2.2, "centre_eV": null, "lower_mark_eV": null, "upper_mark_eV": -1.0}, "Th 5f": {"electrons_per_atom": 0.6, "centre_eV": -1.44, "lower_mark_eV": -4.4, "upper_mark_eV": -0.3}, "B 2p": {"electrons_per_atom": 2.3, "centre_eV": null, "lower_mark_eV": null, "upper_mark_eV": -2.6}, "S 3p": {"electrons_per_atom": 4.5, "centre_eV": -2.07, "lower_mark_eV": -4.8, "upper_mark_eV": -0.4}}, "shares_within_0.3_eV_of_the_valence_band_top_percent": {"S 3p": 90, "Th 5f": 5, "Th 6d": 2, "B 2p": 1, "the rest": 3}, "shares_within_0.3_eV_of_the_conduction_band_bottom_percent": {"Th 5f": 47, "Th 6d": 33, "S 3p": 7, "B 2p": 3, "the rest": 10}, "shares_of_the_highest_filled_state_percent": {"S 3p": 92, "Th 5f": 2, "B 2p": 2, "Th 6d": 1, "the rest": 2}, "shares_of_the_lowest_empty_state_percent": {"Th 6d": 61, "Th 5f": 16, "S 3p": 8, "B 2p": 1, "the rest": 13}}, "ground_state": {"method": "r²SCAN+rVV10", "program": "our DFT code", "energy_above_hull_meV_per_atom": 0, "magnetic_order": "none"}, "notes_on_the_results": {"notes": ["Part of Th 6d lies far down, among the s bands, which pull its lower mark down to −12.1 eV, and can pull its centre too, which comes out at −3.74 eV, so neither is given as a value.", "Part of B 2p lies far down, among the s bands, which pull its lower mark down to −12.1 eV, and can pull its centre too, which comes out at −6.41 eV, so neither is given as a value.", "The highest energy at which Cs 5p holds most of the states is −7.33 eV, and the next band begins 0.80 eV above that."]}, "run_times": {"this_property": ["Our DFT code, r²SCAN+rVV10 single point with density of states (14 atoms, 60 k-points, 630-point k-mesh for the density of states): 45 s on 16 vCPUs (Intel Xeon)."]}}